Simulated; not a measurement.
{"material": "Au on Cd₂SeTe(001)", "family": "semiconductors under one contact", "design": {"semiconductor": "Cd2SeTe", "face": "(001)", "contact": "Au"}, "name": "Au on Cd₂SeTe(001)", "semiconductor": "Cd2SeTe", "semiconductor_face": "(001)", "contact": "Au", "contact_structure": "fcc", "contact_space_group": "Fm-3m", "spin": "none, so any magnetic order is left out", "terminating_element": null, "segregated_element": null, "method": "Periodic cells of alternating semiconductor and contact, each with two interfaces and its own orientation of the contact, which takes the strain. The learned potential PET-MAD chose each cell's endings and arrangement. Our DFT code then relaxed all but the semiconductor's middle in r²SCAN (PAW, 480 eV). A barrier joins r²SCAN's Fermi level to the bulk's HSE06 band edges through the electrostatic potential in that middle, with spin–orbit coupling in the valence edge. It and the interface energy are means of the cell's two interfaces. The interface energy is against the bulk semiconductor and the strained contact, whose strain energy is the learned potential's, at the chemical potentials given, which are in the middle of any range that is left free, and against the pure element for any added atoms. That with no reservoir has each cell at the potentials that favour it least, of those that the two crystals allow with the difference between the two mixed elements held as given. A relaxation has settled once its forces are under 0.12 eV/Å and the next step promises under 0.03 eV, or once they are under 0.35 eV/Å and two steps have gained under 0.03 eV.", "check_against_measurements": {"summary": "The calculated electron barriers were compared with 84 published values, for cleanly laid metals and a few silicides on 16 semiconductors, and their difference between two semiconductors under one contact was 0.42 eV off (root mean square), or 0.38 eV without two partly finished cases. Diamond, SiC, GaN and ZnO were then set aside, as their barriers had been 0.6 to 1.2 eV off in separate checks of changing the contact, and on the other eleven it was 0.30 eV off, against 0.58 eV for predicting none, with barriers that were 0.16 eV too low on average, and nearly 0.4 eV on ZnS, ZnTe and CdTe. The difference between two contacts on one III–V crystal was worse than predicting none, and so was that between two nitrides or other such compounds on Si or Ge. On Ge, counting a later comparison, six of the seven contacts that were calculated under 0.35 eV measure 0.49 to 0.60. The ordered alloys, InAs, GaSb, AlSb, AlP, BP, BAs, BeTe, CdSe, the polar faces of CdS, compound contacts on any of these but Si and Ge, hole barriers, interface energies and the effect of changing the face are unchecked.", "properties": {"electron barrier": {"bar": "missed, with an error in a change of 0.42 eV, against a bar of 0.40 and 1.50 for predicting no change, once two partly finished cases are counted", "least_change_taken_as_resolved": "0.45 eV"}}, "failed": {"a barrier's change between two contacts on one III–V crystal": "an error in a change of 0.22 eV, against a bar of 0.40 and 0.17 for predicting no change", "a barrier's change between two nitrides or other such compounds on Si or Ge": "an error in a change of 0.36 eV, against a bar of 0.40 and 0.26 for predicting no change"}}, "notes": ["every interface is clean and at 0 K; the search lets the outer 3 to 4 Å of each crystal mix, which for a reactive metal can take up most or all of the contact, as that may be only 11 Å thick", "the search is short and can miss the lowest arrangement, and the barriers have no image lowering or band bending", "the k-mesh is shifted to leave out the zone's centre, so states at a band's very edge aren't sampled; a negative barrier means that the Fermi level lies in the band, and its size is rough", "VASP supplied the band edges' small steps from the k-mesh to the true extrema, and the spin–orbit shift", "the two mixed elements' chemical potentials differ as the energies of formation of CdSe and CdTe do, or as nearly as the contact allows", "Cd₂SeTe is an ordered crystal, which stands for the alloy with equal parts", "a parent compound's calculated gap is 0.2 to 0.4 eV too narrow, so this crystal's is probably narrower than the real alloy's"], "caution": "Some of these results are doubtful; see the notes after them.", "electron_barrier_eV": 0.21, "hole_barrier_eV": 0.88, "hse06_band_gap_eV": 1.1, "interface_energy_J_per_m2": 0.61, "interface_energy_with_no_reservoir_J_per_m2": 0.81, "values_are": "means over the cells", "cells_without_a_result": 0, "barrier_standard_error_eV": 0.08, "barrier_standard_error_is": "from the 0.14 eV by which such a contact's cells usually scatter", "chemical_potentials_against_the_elements_eV": {"Cd": -0.55, "Se": -0.95, "Te": -0.55, "Au": 0.0}, "cells": [{"contact_face": "(100)", "contact_strains_percent": [-2.4, -2.4], "area_angstrom2": 40.5, "formula": "Au36Cd18Se8Te8", "electron_barrier_eV": 0.26, "hole_barrier_eV": 0.83, "interface_energy_J_per_m2": 0.55, "rough_electron_barriers_at_the_semiconductors_upper_and_lower_faces_from_the_field_in_its_middle_eV": [0.17, 0.36], "k_mesh": [4, 4, 1], "largest_force_eV_per_angstrom": 0.03, "relaxation_settled": true, "thickest_mixed_layer_angstrom": 2.0, "contact_atoms": 36, "contact_atoms_over_3.6_angstrom_from_the_semiconductors": 21, "structure_from_the_learned_potential": {"lattice_angstrom": [[4.5, 4.501, 0.0], [-4.5, 4.501, 0.0], [2.699, -1.427, 42.801]], "species": ["Au", "Au", "Au", "Au", "Au", "Au", "Au", "Au", "Cd", "Au", "Au", "Cd", "Te", "Te", "Cd", "Cd", "Se", "Se", "Cd", "Cd", "Te", "Te", "Cd", "Cd", "Se", "Se", "Cd", "Cd", "Te", "Te", "Cd", "Cd", "Se", "Se", "Cd", "Cd", "Te", "Te", "Cd", "Cd", "Se", "Se", "Cd", "Cd", "Au", "Au", "Au", "Au", "Au", "Au", "Au", "Au", "Au", "Au", "Au", "Au", "Au", "Au", "Au", "Au", "Au", "Au", "Au", "Au", "Au", "Au", "Au", "Au", "Au", "Au"], "cartesian_positions_angstrom": [[0.654, 5.192, -16.785], [-2.031, 6.105, -16.79], [-2.929, 3.399, -16.783], [3.407, 4.283, -16.754], [-0.202, 2.512, -16.757], [2.509, 6.053, -14.72], [-1.124, 4.307, -14.567], [-0.215, 6.948, -14.56], [1.547, 3.452, -14.546], [-3.859, 5.133, -14.524], [-2.182, 6.138, -12.598], [-2.403, 3.04, -12.43], [0.059, 2.226, -11.071], [-0.12, 6.754, -10.91], [0.064, 4.422, -9.293], [-0.05, 0.057, -9.26], [2.244, 4.503, -7.77], [-2.245, 4.491, -7.841], [-2.25, 6.751, -6.324], [2.25, 6.751, -6.324], [0.0, 6.751, -4.631], [0.0, 2.25, -4.631], [0.0, 0.0, -2.94], [0.0, 4.501, -2.94], [2.25, 4.501, -1.47], [-2.25, 4.501, -1.47], [-2.25, 6.751, 0.0], [2.25, 6.751, 0.0], [0.0, 6.751, 1.693], [0.0, 2.25, 1.693], [0.0, 0.0, 3.384], [0.0, 4.501, 3.384], [2.25, 4.501, 4.854], [-2.25, 4.501, 4.854], [-2.25, 6.751, 6.324], [2.25, 6.751, 6.324], [-0.012, 6.747, 8.054], [0.004, 2.263, 7.992], [4.36, 4.549, 9.697], [-0.005, 4.462, 9.726], [-2.325, 4.288, 11.048], [2.21, 4.728, 11.251], [1.721, 6.868, 12.912], [-2.124, 5.672, 13.19], [3.445, 3.704, 13.206], [-0.145, 6.397, 15.089], [-1.116, 3.712, 15.122], [-3.801, 4.638, 15.198], [2.535, 5.549, 15.23], [1.514, 2.871, 15.234], [0.667, 4.68, 17.327], [-2.008, 5.555, 17.343], [3.382, 3.754, 17.378], [1.577, 7.362, 17.383], [-0.212, 1.969, 17.394], [1.579, 2.88, 19.527], [-3.816, 4.674, 19.535], [-0.226, 6.469, 19.527], [-1.117, 3.778, 19.531], [2.479, 5.577, 19.534], [-0.216, 1.98, 21.695], [3.378, 3.777, 21.694], [-2.02, 5.578, 21.696], [1.578, 7.383, 21.696], [0.682, 4.683, 21.69], [2.479, 5.586, 23.847], [1.579, 2.868, 23.854], [-3.823, 4.67, 23.866], [-0.215, 6.486, 23.865], [-1.119, 3.788, 23.857]]}, "structure_relaxed_in_r2scan": {"lattice_angstrom": [[4.5, 4.501, 0.0], [-4.5, 4.501, 0.0], [2.701, -1.397, 42.783]], "species": ["Au", "Au", "Au", "Au", "Au", "Au", "Au", "Au", "Cd", "Au", "Au", "Cd", "Te", "Te", "Cd", "Cd", "Se", "Se", "Cd", "Cd", "Te", "Te", "Cd", "Cd", "Se", "Se", "Cd", "Cd", "Te", "Te", "Cd", "Cd", "Se", "Se", "Cd", "Cd", "Te", "Te", "Cd", "Cd", "Se", "Se", "Cd", "Cd", "Au", "Au", "Au", "Au", "Au", "Au", "Au", "Au", "Au", "Au", "Au", "Au", "Au", "Au", "Au", "Au", "Au", "Au", "Au", "Au", "Au", "Au", "Au", "Au", "Au", "Au"], "cartesian_positions_angstrom": [[0.653, 5.176, -16.803], [-2.028, 6.098, -16.82], [-2.931, 3.384, -16.845], [3.415, 4.266, -16.741], [-0.19, 2.502, -16.774], [2.49, 6.082, -14.756], [-1.148, 4.32, -14.576], [-0.212, 6.957, -14.544], [1.54, 3.438, -14.555], [-3.874, 5.114, -14.5], [-2.171, 6.112, -12.578], [-2.394, 3.003, -12.423], [0.062, 2.257, -11.037], [-0.113, 6.752, -10.873], [0.067, 4.435, -9.253], [-0.044, 0.074, -9.253], [2.258, 4.509, -7.747], [-2.244, 4.495, -7.818], [-2.25, 6.751, -6.324], [2.25, 6.751, -6.324], [0.0, 6.751, -4.631], [0.0, 2.25, -4.631], [0.0, 0.0, -2.94], [0.0, 4.501, -2.94], [2.25, 4.501, -1.47], [-2.25, 4.501, -1.47], [-2.25, 6.751, 0.0], [2.25, 6.751, 0.0], [0.0, 6.751, 1.693], [0.0, 2.25, 1.693], [0.0, 0.0, 3.384], [0.0, 4.501, 3.384], [2.25, 4.501, 4.854], [-2.25, 4.501, 4.854], [-2.25, 6.751, 6.324], [2.25, 6.751, 6.324], [-0.013, 6.745, 8.045], [0.009, 2.268, 7.989], [4.358, 4.547, 9.685], [0.014, 4.464, 9.732], [-2.32, 4.284, 11.028], [2.223, 4.738, 11.252], [1.718, 6.88, 12.927], [-2.158, 5.689, 13.174], [3.46, 3.697, 13.224], [-0.153, 6.379, 15.1], [-1.121, 3.709, 15.086], [-3.798, 4.641, 15.195], [2.536, 5.55, 15.246], [1.52, 2.865, 15.259], [0.668, 4.675, 17.338], [-2.008, 5.539, 17.381], [3.368, 3.759, 17.418], [1.561, 7.365, 17.408], [-0.211, 1.959, 17.398], [1.573, 2.887, 19.546], [-3.814, 4.673, 19.53], [-0.231, 6.454, 19.52], [-1.123, 3.763, 19.537], [2.485, 5.577, 19.55], [-0.221, 1.98, 21.678], [3.383, 3.765, 21.683], [-2.022, 5.579, 21.69], [1.58, 7.38, 21.689], [0.684, 4.687, 21.676], [2.489, 5.582, 23.832], [1.57, 2.876, 23.839], [-3.819, 4.672, 23.839], [-0.203, 6.492, 23.834], [-1.128, 3.803, 23.856]]}}, {"contact_face": "(100)", "contact_strains_percent": [2.9, 2.9], "area_angstrom2": 81.0, "formula": "Au64Cd37Se16Te16", "electron_barrier_eV": 0.13, "hole_barrier_eV": 0.97, "interface_energy_J_per_m2": 0.7, "rough_electron_barriers_at_the_semiconductors_upper_and_lower_faces_from_the_field_in_its_middle_eV": [0.04, 0.23], "k_mesh": [4, 4, 1], "largest_force_eV_per_angstrom": 0.037, "relaxation_settled": true, "thickest_mixed_layer_angstrom": 0.0, "contact_atoms": 64, "contact_atoms_over_3.6_angstrom_from_the_semiconductors": 45, "structure_from_the_learned_potential": {"lattice_angstrom": [[9.0, 0.0, 0.0], [0.0, 9.002, 0.0], [1.534, 3.55, 41.369]], "species": ["Au", "Au", "Au", "Au", "Au", "Au", "Au", "Au", "Au", "Au", "Au", "Au", "Au", "Au", "Au", "Au", "Au", "Au", "Cd", "Cd", "Cd", "Cd", "Te", "Te", "Te", "Te", "Cd", "Cd", "Cd", "Cd", "Se", "Se", "Se", "Se", "Cd", "Cd", "Cd", "Cd", "Te", "Te", "Te", "Te", "Cd", "Cd", "Cd", "Cd", "Se", "Se", "Se", "Se", "Cd", "Cd", "Cd", "Cd", "Te", "Te", "Te", "Te", "Cd", "Cd", "Cd", "Cd", "Se", "Se", "Se", "Se", "Cd", "Cd", "Cd", "Cd", "Te", "Te", "Te", "Te", "Cd", "Cd", "Cd", "Cd", "Se", "Se", "Se", "Se", "Cd", "Cd", "Cd", "Cd", "Cd", "Au", "Au", "Au", "Au", "Au", "Au", "Au", "Au", "Au", "Au", "Au", "Au", "Au", "Au", "Au", "Au", "Au", "Au", "Au", "Au", "Au", "Au", "Au", "Au", "Au", "Au", "Au", "Au", "Au", "Au", "Au", "Au", "Au", "Au", "Au", "Au", "Au", "Au", "Au", "Au", "Au", "Au", "Au", "Au", "Au", "Au"], "cartesian_positions_angstrom": [[7.487, 8.993, -16.647], [1.469, 8.994, -16.645], [4.486, 6.027, -16.512], [4.483, 2.961, -16.511], [7.469, 2.969, -16.464], [7.472, 6.016, -16.459], [1.492, 2.973, -16.457], [1.489, 6.015, -16.454], [4.482, 8.999, -16.203], [8.979, 1.439, -14.593], [8.98, 7.552, -14.592], [3.022, 4.497, -14.542], [5.949, 4.492, -14.54], [8.974, 4.489, -14.413], [2.422, -0.004, -14.064], [6.544, -0.004, -14.062], [4.483, 7.082, -13.991], [4.483, 1.91, -13.985], [1.941, 6.392, -12.836], [1.938, 2.607, -12.839], [7.025, 6.39, -12.83], [7.029, 2.602, -12.825], [4.487, 6.76, -11.127], [4.487, 2.25, -11.127], [8.989, 6.71, -10.836], [8.992, 2.291, -10.83], [4.5, 0.003, -9.4], [4.497, 4.504, -9.405], [-0.001, 8.999, -9.189], [-0.002, 4.502, -9.108], [6.705, 9.001, -7.815], [6.679, 4.501, -7.794], [2.29, -0.0, -7.815], [2.313, 4.501, -7.793], [6.75, 6.751, -6.324], [6.75, 2.25, -6.324], [2.25, 6.751, -6.324], [2.25, 2.25, -6.324], [0.0, 6.751, -4.631], [0.0, 2.25, -4.631], [4.5, 6.751, -4.631], [4.5, 2.25, -4.631], [0.0, 0.0, -2.94], [0.0, 4.501, -2.94], [4.5, 0.0, -2.94], [4.5, 4.501, -2.94], [6.75, 9.002, -1.47], [6.75, 4.501, -1.47], [2.25, 0.0, -1.47], [2.25, 4.501, -1.47], [6.75, 6.751, 0.0], [6.75, 2.25, 0.0], [2.25, 6.751, 0.0], [2.25, 2.25, 0.0], [0.0, 6.751, 1.693], [0.0, 2.25, 1.693], [4.5, 6.751, 1.693], [4.5, 2.25, 1.693], [0.0, 0.0, 3.384], [0.0, 4.501, 3.384], [4.5, 0.0, 3.384], [4.5, 4.501, 3.384], [6.75, 9.002, 4.854], [6.75, 4.501, 4.854], [2.25, 0.0, 4.854], [2.25, 4.501, 4.854], [6.75, 6.751, 6.324], [6.75, 2.25, 6.324], [2.25, 6.751, 6.324], [2.25, 2.25, 6.324], [-0.0, 6.676, 8.03], [-0.0, 2.261, 8.058], [4.5, 6.809, 7.999], [4.5, 2.252, 8.029], [0.007, 8.953, 9.636], [4.496, 4.549, 9.623], [4.511, 9.019, 9.72], [-0.001, 4.471, 9.819], [6.677, 4.574, 11.205], [2.316, 4.57, 11.215], [6.772, 8.926, 11.255], [2.245, 8.925, 11.256], [6.163, 2.311, 12.566], [2.877, 2.308, 12.568], [6.186, 6.647, 12.935], [2.835, 6.649, 12.938], [0.02, 0.497, 13.118], [0.024, 3.436, 13.192], [4.521, 2.043, 14.732], [4.517, 8.034, 14.784], [4.517, 5.077, 14.796], [7.527, 5.081, 14.955], [1.515, 5.079, 14.964], [7.546, 8.0, 14.983], [1.492, 8.004, 14.991], [7.465, 2.01, 15.011], [1.581, 2.007, 15.019], [5.965, 0.537, 16.846], [3.079, 0.535, 16.852], [5.97, 3.56, 16.862], [3.071, 3.559, 16.868], [6.005, 6.533, 16.923], [3.036, 6.533, 16.928], [0.018, 3.547, 16.973], [0.016, 6.522, 17.008], [0.014, 0.544, 16.989], [7.493, 5.032, 18.935], [7.479, 2.047, 18.894], [7.487, 8.051, 18.918], [4.523, 5.04, 18.912], [4.523, 2.046, 18.882], [4.528, 8.051, 18.879], [1.54, 5.029, 18.938], [1.554, 2.048, 18.895], [1.541, 8.05, 18.903], [6.01, 3.537, 20.898], [6.011, 0.536, 20.915], [6.01, 6.559, 20.93], [3.03, 3.537, 20.908], [3.041, 0.54, 20.874], [3.042, 6.554, 20.888], [0.012, 3.533, 20.9], [0.002, 0.544, 20.867], [0.001, 6.552, 20.885], [4.548, 2.052, 22.909], [4.493, 8.05, 22.92], [4.548, 5.032, 22.91], [1.516, 1.982, 22.831], [1.516, 8.047, 22.862], [1.517, 5.099, 22.833], [7.486, 2.05, 22.9], [7.542, 8.048, 22.913], [7.483, 5.03, 22.901]]}, "structure_relaxed_in_r2scan": {"lattice_angstrom": [[9.0, 0.0, 0.0], [0.0, 9.002, 0.0], [1.493, 3.582, 41.294]], "species": ["Au", "Au", "Au", "Au", "Au", "Au", "Au", "Au", "Au", "Au", "Au", "Au", "Au", "Au", "Au", "Au", "Au", "Au", "Cd", "Cd", "Cd", "Cd", "Te", "Te", "Te", "Te", "Cd", "Cd", "Cd", "Cd", "Se", "Se", "Se", "Se", "Cd", "Cd", "Cd", "Cd", "Te", "Te", "Te", "Te", "Cd", "Cd", "Cd", "Cd", "Se", "Se", "Se", "Se", "Cd", "Cd", "Cd", "Cd", "Te", "Te", "Te", "Te", "Cd", "Cd", "Cd", "Cd", "Se", "Se", "Se", "Se", "Cd", "Cd", "Cd", "Cd", "Te", "Te", "Te", "Te", "Cd", "Cd", "Cd", "Cd", "Se", "Se", "Se", "Se", "Cd", "Cd", "Cd", "Cd", "Cd", "Au", "Au", "Au", "Au", "Au", "Au", "Au", "Au", "Au", "Au", "Au", "Au", "Au", "Au", "Au", "Au", "Au", "Au", "Au", "Au", "Au", "Au", "Au", "Au", "Au", "Au", "Au", "Au", "Au", "Au", "Au", "Au", "Au", "Au", "Au", "Au", "Au", "Au", "Au", "Au", "Au", "Au", "Au", "Au", "Au", "Au"], "cartesian_positions_angstrom": [[7.5, 8.986, -16.639], [1.486, 8.981, -16.637], [4.496, 6.012, -16.505], [4.501, 2.969, -16.512], [7.489, 2.964, -16.452], [7.487, 5.996, -16.456], [1.5, 2.96, -16.456], [1.5, 6.006, -16.456], [4.488, 8.981, -16.168], [8.991, 1.429, -14.598], [8.988, 7.55, -14.594], [3.016, 4.49, -14.552], [5.955, 4.495, -14.558], [9.0, 4.498, -14.407], [2.42, 0.001, -14.023], [6.55, -0.004, -14.034], [4.488, 7.079, -13.952], [4.487, 1.905, -13.974], [1.921, 6.36, -12.837], [1.921, 2.604, -12.834], [7.04, 6.371, -12.842], [7.038, 2.604, -12.846], [4.476, 6.767, -11.112], [4.478, 2.268, -11.116], [8.979, 6.736, -10.817], [8.973, 2.301, -10.809], [4.489, 0.02, -9.401], [4.491, 4.512, -9.393], [-0.011, 9.016, -9.177], [-0.011, 4.518, -9.108], [6.69, 9.004, -7.8], [6.672, 4.504, -7.781], [2.289, 0.003, -7.802], [2.309, 4.503, -7.784], [6.75, 6.751, -6.324], [6.75, 2.25, -6.324], [2.25, 6.751, -6.324], [2.25, 2.25, -6.324], [0.0, 6.751, -4.631], [0.0, 2.25, -4.631], [4.5, 6.751, -4.631], [4.5, 2.25, -4.631], [0.0, 0.0, -2.94], [0.0, 4.501, -2.94], [4.5, 0.0, -2.94], [4.5, 4.501, -2.94], [6.75, 9.002, -1.47], [6.75, 4.501, -1.47], [2.25, 0.0, -1.47], [2.25, 4.501, -1.47], [6.75, 6.751, 0.0], [6.75, 2.25, 0.0], [2.25, 6.751, 0.0], [2.25, 2.25, 0.0], [0.0, 6.751, 1.693], [0.0, 2.25, 1.693], [4.5, 6.751, 1.693], [4.5, 2.25, 1.693], [0.0, 0.0, 3.384], [0.0, 4.501, 3.384], [4.5, 0.0, 3.384], [4.5, 4.501, 3.384], [6.75, 9.002, 4.854], [6.75, 4.501, 4.854], [2.25, 0.0, 4.854], [2.25, 4.501, 4.854], [6.75, 6.751, 6.324], [6.75, 2.25, 6.324], [2.25, 6.751, 6.324], [2.25, 2.25, 6.324], [0.003, 6.676, 8.017], [0.002, 2.251, 8.059], [4.504, 6.803, 7.982], [4.503, 2.242, 8.029], [0.018, 8.939, 9.672], [4.511, 4.548, 9.63], [4.519, 9.001, 9.742], [0.012, 4.475, 9.829], [6.691, 4.585, 11.201], [2.336, 4.584, 11.197], [6.775, 8.901, 11.252], [2.264, 8.904, 11.246], [6.122, 2.315, 12.584], [2.886, 2.315, 12.6], [6.196, 6.646, 12.949], [2.836, 6.643, 12.945], [0.017, 0.522, 13.136], [0.026, 3.369, 13.251], [4.521, 2.04, 14.773], [4.511, 8.008, 14.813], [4.514, 5.085, 14.805], [7.535, 5.082, 14.963], [1.504, 5.084, 14.974], [7.564, 7.986, 15.001], [1.479, 7.987, 14.999], [7.433, 1.991, 15.048], [1.587, 1.985, 15.064], [5.952, 0.507, 16.883], [3.083, 0.509, 16.88], [5.959, 3.572, 16.873], [3.066, 3.575, 16.876], [5.995, 6.529, 16.943], [3.04, 6.526, 16.949], [0.014, 3.544, 16.983], [0.01, 6.513, 17.039], [0.008, 0.544, 17.009], [7.49, 5.024, 18.94], [7.455, 2.056, 18.892], [7.49, 8.049, 18.925], [4.513, 5.031, 18.914], [4.514, 2.056, 18.888], [4.513, 8.047, 18.907], [1.528, 5.023, 18.938], [1.557, 2.051, 18.891], [1.534, 8.054, 18.913], [5.994, 3.547, 20.873], [5.999, 0.538, 20.88], [5.996, 6.561, 20.9], [3.022, 3.544, 20.882], [3.034, 0.546, 20.857], [3.037, 6.551, 20.872], [0.0, 3.528, 20.874], [-0.014, 0.564, 20.844], [-0.014, 6.553, 20.874], [4.538, 2.063, 22.857], [4.47, 8.053, 22.857], [4.54, 5.045, 22.872], [1.497, 1.989, 22.781], [1.5, 8.055, 22.829], [1.498, 5.118, 22.783], [7.456, 2.067, 22.857], [7.534, 8.058, 22.845], [7.459, 5.047, 22.857]]}}, {"contact_face": "(311)", "contact_strains_percent": [2.9, -6.9], "area_angstrom2": 40.5, "formula": "Au28Cd19Se8Te10", "electron_barrier_eV": 0.25, "hole_barrier_eV": 0.85, "interface_energy_J_per_m2": 0.56, "rough_electron_barriers_at_the_semiconductors_upper_and_lower_faces_from_the_field_in_its_middle_eV": [0.18, 0.32], "k_mesh": [4, 4, 1], "largest_force_eV_per_angstrom": 0.057, "relaxation_settled": true, "thickest_mixed_layer_angstrom": 0.0, "contact_atoms": 28, "contact_atoms_over_3.6_angstrom_from_the_semiconductors": 16, "structure_from_the_learned_potential": {"lattice_angstrom": [[4.5, 4.501, 0.0], [-4.5, 4.501, 0.0], [1.765, -0.124, 41.954]], "species": ["Au", "Au", "Au", "Au", "Au", "Au", "Au", "Au", "Au", "Cd", "Cd", "Te", "Te", "Cd", "Cd", "Se", "Se", "Cd", "Cd", "Te", "Te", "Cd", "Cd", "Se", "Se", "Cd", "Cd", "Te", "Te", "Cd", "Cd", "Se", "Se", "Cd", "Cd", "Te", "Te", "Cd", "Cd", "Se", "Se", "Cd", "Cd", "Te", "Te", "Au", "Cd", "Au", "Au", "Au", "Au", "Au", "Au", "Au", "Au", "Au", "Au", "Au", "Au", "Au", "Au", "Au", "Au", "Au", "Au"], "cartesian_positions_angstrom": [[-2.262, 3.938, -16.797], [3.76, 3.973, -16.765], [0.719, 3.976, -16.761], [-2.259, 6.454, -15.482], [-0.745, 1.97, -15.393], [0.728, 6.469, -15.391], [2.246, 4.416, -14.193], [-0.761, 4.458, -14.138], [-3.759, 4.457, -14.138], [-2.261, 2.39, -12.809], [-2.26, 6.512, -12.658], [0.021, 6.755, -10.99], [-0.041, 2.255, -10.991], [0.014, 4.505, -9.28], [4.484, 4.506, -9.279], [2.247, 4.499, -7.791], [-2.253, 4.503, -7.81], [-2.25, 6.751, -6.324], [2.25, 6.751, -6.324], [0.0, 6.751, -4.631], [0.0, 2.25, -4.631], [0.0, 0.0, -2.94], [0.0, 4.501, -2.94], [2.25, 4.501, -1.47], [-2.25, 4.501, -1.47], [-2.25, 6.751, 0.0], [2.25, 6.751, 0.0], [0.0, 6.751, 1.693], [0.0, 2.25, 1.693], [0.0, 0.0, 3.384], [0.0, 4.501, 3.384], [2.25, 4.501, 4.854], [-2.25, 4.501, 4.854], [-2.25, 6.751, 6.324], [2.25, 6.751, 6.324], [-0.001, 6.736, 8.022], [0.002, 2.246, 8.022], [-4.434, 4.49, 9.693], [-0.048, 4.489, 9.714], [2.264, 4.504, 11.112], [-2.251, 4.478, 11.261], [2.256, 2.331, 12.622], [2.259, 6.655, 12.677], [-0.024, 6.684, 14.375], [0.042, 2.234, 14.372], [-0.5, 4.452, 15.966], [-3.567, 4.483, 15.994], [-0.566, 6.929, 17.302], [-1.995, 2.489, 17.334], [1.017, 2.477, 17.375], [3.95, 4.908, 18.547], [1.041, 4.96, 18.564], [-2.013, 4.934, 18.603], [-0.494, 2.921, 19.922], [2.497, 2.917, 19.912], [0.984, 7.422, 19.925], [-3.496, 5.396, 21.236], [-0.503, 5.394, 21.239], [2.498, 5.401, 21.233], [-1.999, 3.376, 22.546], [1.006, 3.376, 22.543], [-0.503, 7.877, 22.546], [-0.496, 1.34, 23.857], [-1.995, 5.864, 23.878], [1.0, 5.862, 23.872]]}, "structure_relaxed_in_r2scan": {"lattice_angstrom": [[4.5, 4.501, 0.0], [-4.5, 4.501, 0.0], [1.769, -0.111, 42.031]], "species": ["Au", "Au", "Au", "Au", "Au", "Au", "Au", "Au", "Au", "Cd", "Cd", "Te", "Te", "Cd", "Cd", "Se", "Se", "Cd", "Cd", "Te", "Te", "Cd", "Cd", "Se", "Se", "Cd", "Cd", "Te", "Te", "Cd", "Cd", "Se", "Se", "Cd", "Cd", "Te", "Te", "Cd", "Cd", "Se", "Se", "Cd", "Cd", "Te", "Te", "Au", "Cd", "Au", "Au", "Au", "Au", "Au", "Au", "Au", "Au", "Au", "Au", "Au", "Au", "Au", "Au", "Au", "Au", "Au", "Au"], "cartesian_positions_angstrom": [[-2.268, 3.932, -16.864], [3.775, 3.977, -16.792], [0.699, 3.985, -16.799], [-2.263, 6.467, -15.498], [-0.765, 1.969, -15.398], [0.741, 6.468, -15.378], [2.247, 4.41, -14.195], [-0.782, 4.464, -14.138], [-3.735, 4.471, -14.137], [-2.269, 2.376, -12.776], [-2.258, 6.503, -12.629], [0.017, 6.755, -10.932], [-0.042, 2.259, -10.942], [0.01, 4.505, -9.243], [4.476, 4.509, -9.246], [2.244, 4.5, -7.767], [-2.258, 4.503, -7.788], [-2.25, 6.751, -6.324], [2.25, 6.751, -6.324], [0.0, 6.751, -4.631], [0.0, 2.25, -4.631], [0.0, 0.0, -2.94], [0.0, 4.501, -2.94], [2.25, 4.501, -1.47], [-2.25, 4.501, -1.47], [-2.25, 6.751, 0.0], [2.25, 6.751, 0.0], [0.0, 6.751, 1.693], [0.0, 2.25, 1.693], [0.0, 0.0, 3.384], [0.0, 4.501, 3.384], [2.25, 4.501, 4.854], [-2.25, 4.501, 4.854], [-2.25, 6.751, 6.324], [2.25, 6.751, 6.324], [0.001, 6.732, 8.01], [0.003, 2.24, 8.009], [-4.428, 4.486, 9.685], [-0.048, 4.483, 9.704], [2.27, 4.486, 11.068], [-2.244, 4.474, 11.228], [2.272, 2.321, 12.597], [2.258, 6.641, 12.615], [0.003, 6.668, 14.319], [0.034, 2.23, 14.29], [-0.479, 4.427, 15.954], [-3.661, 4.498, 15.967], [-0.572, 6.92, 17.29], [-2.006, 2.505, 17.337], [1.014, 2.49, 17.396], [3.941, 4.902, 18.534], [1.039, 4.98, 18.588], [-2.032, 4.944, 18.601], [-0.493, 2.917, 19.95], [2.489, 2.918, 19.948], [0.978, 7.422, 19.96], [-3.497, 5.395, 21.245], [-0.512, 5.387, 21.24], [2.498, 5.398, 21.235], [-2.01, 3.379, 22.565], [1.007, 3.381, 22.571], [-0.502, 7.872, 22.561], [-0.497, 1.346, 23.911], [-2.0, 5.892, 23.963], [1.002, 5.89, 23.95]]}}], "notes_on_the_results": {"notes": ["at electron barriers under 0.14 eV the Fermi level is inside r²SCAN's own conduction band, whose electrons may hold the barrier up", "in 1 of its 3 cells the two crystals have mixed, so the interface isn't abrupt: the barrier there is that of the mixed layer found, and not of the contact's own crystal and face, and the interface energy includes the heat of that reaction, as far as this thin cell and short search let it go", "the search could add or remove atoms at the chemical potentials given, as if from a reservoir, and the interface energy includes what that gained; had the two crystals been their only source, with pure elements left over or the alloy's proportions shifted, the same cells would give 0.81 J/m², or less if those elements reacted in turn", "along (001) this ordered alloy is a stack of pure planes, and the search tried only three of each face's four endings, so which parent compound's layer meets the contact, and a surplus of up to a plane, may come from that limit or from only a slight preference"]}, "run_times": ["structure search with the learned potential PET-MAD, 3 runs (65 to 133 atoms): 333 to 809 s each on 16 vCPUs (AMD EPYC, Intel Xeon).", "r²SCAN relaxation in our DFT code, 3 runs (65 to 133 atoms): 57 to 969 s each on 16 vCPUs (AMD EPYC, Intel Xeon).", "r²SCAN single point in our DFT code (70 atoms): 249 s on 16 vCPUs (AMD EPYC).", "r²SCAN single point in our DFT code (133 atoms): 295 s on 60 vCPUs (AMD EPYC).", "r²SCAN single point in our DFT code (65 atoms): 273 s on 16 vCPUs (Intel Xeon)."]}